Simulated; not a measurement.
{"formula": "Tb3ReO7", "space_group": "Amm2", "property": "refractive index and optical absorption", "method": {"name": "r²SCAN by independent particles, moved to HSE06's gap, without excitons, local fields, phonons or spin–orbit coupling", "program": "our DFT code", "known_error": "We have no test on magnets or with 4f electrons held in the core, and in our tests on 54 other crystals with direct gaps over 1.2 eV, it missed the refractive index measured below the gap by 3% on average."}, "notes": ["Spin–orbit coupling, which is left out, may change the gap and this spectrum.", "Spin–orbit coupling, which is left out, may lower the onsets.", "The onsets share the error of HSE06's gap. In our one test on a magnet of a 4d or 5d metal HSE06's gap was about 2 eV wider than the measured one, and in 44 magnetic insulators of 3d metals it missed by 0.7 eV on average.", "The remaining notes are on the crystal's structure and ground state.", "Tb is calculated as trivalent, with its 4f electrons held in the core, so their moment and levels are left out. Its PAW file is pslibrary's, regenerated with an added f projector that was set by agreement with VASP.", "Tb's filled 4f level can really lie above the anions' bands, and narrow the gap greatly.", "r²SCAN can choose the wrong magnetic order, or give one to a crystal that really has none."], "caution": "Some of these results are doubtful; see the notes after them.", "values": {"refractive_index_at_long_wavelengths": 2.16, "electronic_permittivity": 4.68, "refractive_index_at_589_nm": 2.33, "refractive_index_at_589_nm_by_polarisation": {"along a": 2.44, "along b": 2.31, "along c": 2.24}, "birefringence_at_long_wavelengths": 0.057, "birefringence_at_589_nm": 0.201, "abbe_number": null, "onset_of_direct_absorption_at_1_per_μm_eV": 1.75, "onset_above_band_gap_eV": 0.06, "onset_of_direct_absorption_at_10_per_μm_eV": 2.63, "direct_absorption_at_589_nm_per_μm": 2.5, "efficiency_of_an_ideal_solar_cell_0.5_μm_thick_by_direct_absorption_percent": 21.8}, "structure": {"cell": {"a": 7.385, "b": 10.467, "c": 7.446}, "sites": [["Tb", "4c", 0.247, 0, 0], ["Tb", "4d", 0, 0.222, 0.3356], ["Tb", "4e", 0.5, 0.2264, 0.749], ["Re", "4c", 0.2517, 0, 0.5435], ["O", "2a", 0, 0, 0.4537], ["O", "2b", 0.5, 0, 0.6489], ["O", "4d", 0, 0.1349, 0.0639], ["O", "4e", 0.5, 0.1323, 0.0239], ["O", "8f", 0.2119, 0.1259, 0.7421], ["O", "8f", 0.2925, 0.135, 0.3796]], "relaxed_in": "r²SCAN", "starting_structure": "a measured one from the Crystallography Open Database"}, "ground_state": {"method": "r²SCAN", "program": "our DFT code", "energy_above_hull_meV_per_atom": 32, "magnetic_order_without_4f_moments": "antiferromagnetic"}, "notes_on_the_results": {"notes": ["Every transition is moved up by 1.22 eV, which makes the least direct gap 1.75 eV, as in HSE06. The band gap in HSE06 is 1.69 eV, and without phonons nothing is absorbed between the two.", "The transition across r²SCAN's least direct gap is forbidden or nearly so: its Kane energy 2|p|²/m is under 0.01 eV. No transition at that point up to 3.0 eV higher has a mean Kane energy of 1 eV.", "Some polarisation reaches 1 per μm at 1.75 eV, and at 2.13 eV all of them do, a spread of 0.38 eV. By axis, it is first reached at 1.85 eV along a, 1.75 eV along b and 1.75 eV along c. In between, the strongest absorption falls back to 0.55 per μm, at 1.97 eV.", "Up to 9 eV, the mean ε₂, smoothed, has peaks of 0.64 at 2.2 eV, 1.2 at 2.7 eV, 1.6 at 3.1 eV and 3.7 at 5.8 eV.", "Light of 589 nm lies above the direct gap, so the index there is the real part of a complex one, which we haven't tested and which can change fast with the wavelength. The mean index rises by 0.1641 from 656 to 486 nm, for an Abbe number of 8.1, which doesn't count, since the crystal absorbs at or near those wavelengths.", "Sunlight (AM1.5G) offers 22.9 mA/cm² above the band gap of 1.69 eV, of which a film 500 nm thick on a mirror, with no reflection at its front, absorbs 17.1 by direct transitions. With only the radiative loss of a perfect absorber with that gap, a film's efficiency would be 21.8%. That is as uncertain as the absorption near the edge.", "The shift exceeds the gap that it corrects, so the strength of the absorption near the edge is uncertain. Where that absorption is strong, the index is uncertain too, even at long wavelengths. In a magnet one shift for all transitions is crude, and those within an ion's own shell, which colour many such crystals, are missing. If p, d or f levels of Re form a band edge, spin–orbit coupling mixes them, which can brighten a weak or forbidden transition, though not one that parity forbids, and can shrink the spread between polarisations. The 4f electrons of Tb are held in the core, so every transition from or to them is missing, and the real crystal can absorb light below these onsets.", "The order of its spins splits polarisations that the given structure makes alike, so the spread of the onsets is unsure, and the birefringence may owe something to that order.", "HSE06 can hold up moments and open a false gap in a compound of a 4d or 5d metal that is really a metal, as many ruthenates and molybdates are.", "The remaining notes are on the crystal's structure and ground state.", "The crystal's relaxation began in space group Cmcm with 22 atoms in the primitive cell, and didn't keep that symmetry.", "Against the structure on which the magnetic orders were first compared, the lowest one's relaxation strains the crystal by up to 2.5% and shifts atoms by up to 0.34 Å.", "Without a U, the gap in r²SCAN of a compound with moments on an open d shell can be several times too narrow.", "The ground state leaves out spin–orbit coupling, which is strong on Re, and can change or remove the moments, and with them the order and any gap."]}, "run_times": {"this_property": ["Our DFT code, HSE06 single point with band energies (44 atoms, 18 k-points, bands at 4 k-points, spin-polarised): 15 min on 32 vCPUs (AMD EPYC).", "Our DFT code, r²SCAN single point with independent-particle optics, 2 runs (44 atoms, 64 k-points, spin-polarised): 1.7 min (1 k-point for the optics, 136 empty bands) and 62 min (206 empty bands) on 16 vCPUs (AMD EPYC).", "Together these used 25 vCPU-hours."]}}